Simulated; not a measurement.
{"material": "amorphous SiO₂/largely crystalline HfO₂ with an oxide layer of 75% Lu and 25% V", "family": "dipole layers between amorphous silica and largely crystalline hafnia", "design": {"dopant": "Lu", "codopant": "V", "share": 25}, "added_cations_1e14_per_cm2": {"Lu": 5.44, "V": 1.81}, "method": "Learned potentials made this structure. NEP89 quenched the two films, and PET-MAD relaxed them, and then, with every mass set to 25 u, melted the middle of the stack at 5000 K, held it at 3200 K for 4.5 ps, cooled it to 1400 K in 9 ps and then to 100 K, and relaxed it. r²SCAN at 500 eV (PAW, Γ point, dipole correction) then relaxed it for up to 12 steps, towards 0.12 eV/Å. Atoms tagged 0 stayed where the potentials put them, and those tagged 2 moved as one body. The undoped stacks' and crystalline oxides' values were calculated beforehand in the DFT code, with the same PAW files. A threshold shift is the vacuum step of a blank, which is the same stack with a layer of HfO₂, less this stack's.", "check_against_measurements": "This method missed its check: for six elements, differences between mean shifts were 0.32 V off, where 0.25 was allowed and predicting no change gives 0.44. That supports a large change's direction, and not its size. The other quantities are unchecked. No measured shift was compared for Lu. No measured shift was compared for V.", "limits": "There is no silicon channel, gate metal or fixed charge, and the layer was put at the interface by hand. The potentials have no explicit long-range electrostatics. PET-MAD's energies favour large dipoles more than r²SCAN's do, so it probably exaggerates differences between layers. The slab's free faces can set its gap. The melt's height is fixed by an assumed volume for each oxide, which the added thickness mostly repeats.", "note": "This is one small glass. Its step scatters from glass to glass by 0.6 to 1.2 V, depending on the layer, so only the mean of many is a prediction. A state's shares are as the DFT code divides it among the atoms, and another division would give other shares.", "zero_of_the_shifts": "The blank only adds HfO₂ to HfO₂, which should shift nothing, yet its vacuum step lies 0.26 ± 0.05 V from that of the stack with no layer, for an unknown cause. So the zero of these shifts is unsure by about that much, and those from the blank were mostly more negative than the measured ones. This layer's mean shift is negative from the blank and positive from the stack with no layer, so the calculation doesn't show which way it moves a threshold.", "threshold_shift_of_all_cells_V": {"mean": -0.107, "standard_error": 0.081, "cells": 127, "mean_from_the_stack_with_no_layer": 0.166}, "r2SCAN": {"vacuum_step_hafnia_less_silica_eV": -2.575, "slab_gap_eV": 2.104, "highest_filled_state_shares": {"Si": 0.04, "O": 0.91, "Hf": 0.0, "Lu": 0.05, "V": 0.0}, "lowest_empty_state_shares": {"Si": 0.01, "O": 0.26, "Hf": 0.0, "Lu": 0.03, "V": 0.69}, "threshold_shift_V": 0.959, "largest_force_left_eV_per_angstrom": 0.087, "dopants": {"Lu": {"effective_coordination_number": 5.2, "oxygen_bond_angstrom": 2.192, "share_of_its_oxygens_on_Si": 0.38, "share_of_its_oxygens_on_Hf": 0.46}, "V": {"effective_coordination_number": 3.89, "oxygen_bond_angstrom": 1.717, "share_of_its_oxygens_on_Si": 0.25, "share_of_its_oxygens_on_Hf": 0.12}}, "Si_O_Si_bridges": 42, "oxygens_on_one_Si": 12, "O_O_bonds": 0}, "structure_from_the_learned_potentials": {"cell_angstrom": [10.5, 10.5, 29.0], "elements": "Si O Si O O O O O O Si O O O O Si Si O Si O Si O O O O Si O Si Si O O Si O O Si Si Si O O O Si O Si O O O Si Si Si Si O O O O O O O O O O O Si Si O O Si O O Si O O O O Hf O O O O O O O O O O O Hf Hf Hf O Hf O O O O O Hf Hf O O Hf O Hf O O O Hf O O O O Hf Hf O O Hf O O O O Hf Hf O O Hf Hf O O Hf O O Hf O O O Hf Hf O O O Hf O Hf O Hf O Lu O O O O Lu O Lu Lu O V O O O O V O Lu O Lu O O", "tags": "1110101011001010111000011000011000001001101011011110011011100010000111001111212221121112122211122121222212112221222121112112111221111221122122221111111111111111111111", "positions_angstrom": [[6.769, 6.964, 10.502], [9.4, 3.776, 12.392], [4.266, 9.706, 11.642], [9.895, 1.526, 6.121], [3.636, 0.708, 11.657], [2.95, 8.216, 5.399], [3.919, 8.984, 13.083], [3.954, 6.67, 8.823], [5.92, 7.464, 14.108], [9.417, 5.309, 12.697], [7.539, 0.433, 5.352], [5.524, 9.154, 5.324], [10.134, 6.137, 11.503], [8.316, 4.594, 7.764], [7.422, 9.584, 11.272], [4.426, 3.384, 8.647], [9.763, 8.748, 13.771], [7.285, 4.31, 8.99], [10.252, 5.567, 14.154], [0.412, 2.685, 6.664], [1.203, 8.597, 7.31], [1.874, 0.763, 8.288], [1.94, 2.366, 6.247], [7.451, 5.73, 9.8], [6.369, 6.183, 13.221], [10.326, 4.081, 6.099], [7.068, 9.426, 5.794], [8.041, 10.284, 8.393], [0.317, 2.795, 8.293], [6.007, 7.929, 9.459], [0.278, 4.335, 15.159], [9.375, 7.399, 7.344], [2.1, 6.208, 6.893], [9.219, 7.242, 5.727], [4.06, 9.236, 6.053], [2.875, 1.327, 7.098], [4.361, 5.342, 16.408], [3.12, 4.274, 8.318], [8.546, 5.795, 5.402], [4.975, 8.791, 14.375], [7.822, 8.019, 11.186], [1.636, 7.568, 6.12], [7.564, 10.371, 9.883], [5.764, 4.244, 8.293], [7.62, 3.13, 9.997], [3.402, 2.284, 11.132], [8.265, 1.59, 6.229], [4.478, 8.167, 9.023], [0.679, 7.035, 10.654], [3.265, 3.051, 12.514], [5.872, 9.758, 11.678], [0.289, 7.352, 5.194], [3.415, 0.221, 6.054], [5.887, 10.08, 14.563], [3.777, 8.956, 10.278], [9.588, 9.929, 8.058], [5.775, 4.827, 13.914], [4.57, 2.875, 10.187], [10.274, 1.187, 10.3], [7.849, 1.303, 7.808], [10.303, 8.498, 8.107], [2.657, 5.803, 8.368], [1.611, 6.13, 9.641], [7.112, 9.356, 7.426], [8.732, 4.411, 6.22], [4.313, 8.902, 7.604], [8.168, 8.371, 5.192], [0.932, 1.695, 9.334], [2.039, 2.387, 10.301], [10.445, 8.079, 9.659], [4.19, 2.051, 7.744], [7.878, 3.098, 5.728], [2.457, 1.806, 19.575], [6.814, 3.945, 16.723], [0.853, 5.812, 20.073], [8.047, 0.952, 16.249], [0.815, 4.242, 23.806], [4.222, 5.92, 20.151], [4.317, 4.243, 23.807], [0.816, 9.492, 23.807], [9.568, 1.833, 21.797], [4.282, 0.998, 20.067], [1.323, 7.987, 11.877], [7.817, 9.491, 23.806], [6.178, 1.737, 19.634], [4.391, 4.866, 18.417], [6.232, 7.54, 19.593], [4.318, 9.491, 23.807], [2.691, 7.375, 19.717], [6.068, 9.808, 21.987], [6.065, 1.835, 21.798], [9.568, 9.808, 21.986], [2.402, 0.538, 18.047], [6.058, 0.655, 17.989], [0.957, 4.705, 18.377], [2.566, 8.341, 23.378], [4.314, 7.051, 23.744], [2.853, 3.509, 18.589], [9.568, 3.092, 23.38], [8.333, 10.442, 12.242], [4.317, 5.676, 22.277], [7.819, 4.242, 23.808], [7.819, 7.05, 23.747], [4.318, 1.801, 23.754], [9.613, 7.125, 19.572], [2.567, 4.56, 21.989], [4.359, 8.513, 19.707], [10.298, 7.985, 17.686], [9.568, 4.556, 21.985], [6.067, 3.091, 23.38], [9.568, 8.34, 23.378], [7.777, 0.568, 20.192], [0.817, 7.05, 23.751], [4.318, 0.429, 22.281], [2.561, 7.087, 21.793], [2.485, 8.46, 17.866], [0.818, 1.801, 23.753], [8.264, 8.833, 16.01], [7.836, 2.735, 15.52], [0.881, 9.622, 18.448], [2.569, 1.839, 21.799], [8.102, 2.864, 19.151], [9.533, 1.585, 19.684], [2.567, 3.093, 23.382], [0.488, 2.922, 19.16], [7.83, 5.978, 20.149], [7.727, 9.848, 17.639], [6.068, 4.559, 21.989], [6.068, 7.084, 21.795], [7.564, 4.64, 18.417], [9.474, 5.465, 18.234], [3.048, 5.473, 14.303], [5.698, 3.619, 19.232], [7.818, 0.426, 22.28], [0.817, 5.678, 22.277], [9.482, 3.723, 15.904], [0.853, 8.387, 20.0], [7.817, 1.8, 23.749], [0.819, 0.428, 22.28], [9.629, 0.171, 18.239], [7.819, 5.675, 22.278], [9.57, 7.084, 21.795], [6.067, 8.341, 23.377], [2.568, 9.812, 21.99], [2.523, 1.855, 13.958], [8.099, 8.451, 19.35], [0.997, 5.263, 16.334], [6.123, 8.627, 17.861], [2.604, 6.011, 18.179], [8.692, 2.068, 11.415], [1.107, 3.135, 14.571], [2.766, 6.904, 16.13], [7.925, 10.338, 14.342], [1.309, 7.962, 14.928], [4.284, 4.532, 14.856], [4.092, 8.575, 15.731], [3.968, 2.901, 15.175], [6.088, 6.064, 18.272], [5.818, 6.415, 11.715], [0.919, 8.818, 13.428], [7.989, 5.996, 13.184], [4.317, 9.718, 17.781], [7.783, 1.983, 13.745], [9.796, 7.446, 15.648], [1.418, 10.404, 13.579], [0.863, 0.559, 20.156]]}, "structure_after_r2SCAN": {"cell_angstrom": [10.5, 10.5, 29.0], "elements": "Si O Si O O O O O O Si O O O O Si Si O Si O Si O O O O Si O Si Si O O Si O O Si Si Si O O O Si O Si O O O Si Si Si Si O O O O O O O O O O O Si Si O O Si O O Si O O O O Hf O O O O O O O O O O O Hf Hf Hf O Hf O O O O O Hf Hf O O Hf O Hf O O O Hf O O O O Hf Hf O O Hf O O O O Hf Hf O O Hf Hf O O Hf O O Hf O O O Hf Hf O O O Hf O Hf O Hf O Lu O O O O Lu O Lu Lu O V O O O O V O Lu O Lu O O", "tags": "1110101011001010111000011000011000001001101011011110011011100010000111001111212221121112122211122121222212112221222121112112111221111221122122221111111111111111111111", "positions_angstrom": [[6.802, 6.92, 10.447], [9.364, 3.698, 12.364], [4.354, 9.688, 11.634], [9.895, 1.526, 6.121], [3.718, 0.699, 11.704], [2.95, 8.216, 5.399], [3.991, 8.93, 13.052], [3.954, 6.67, 8.823], [5.992, 7.367, 14.056], [9.456, 5.229, 12.645], [7.539, 0.433, 5.352], [5.524, 9.154, 5.324], [10.154, 6.069, 11.463], [8.316, 4.594, 7.764], [7.494, 9.516, 11.234], [4.426, 3.384, 8.647], [9.834, 8.581, 13.703], [7.288, 4.273, 8.973], [10.343, 5.393, 14.084], [0.412, 2.685, 6.664], [1.203, 8.597, 7.31], [1.874, 0.763, 8.288], [1.94, 2.366, 6.247], [7.494, 5.673, 9.801], [6.442, 6.102, 13.151], [10.326, 4.081, 6.099], [7.068, 9.426, 5.794], [8.041, 10.284, 8.393], [0.317, 2.795, 8.293], [6.041, 7.886, 9.41], [0.402, 4.117, 15.018], [9.375, 7.399, 7.344], [2.1, 6.208, 6.893], [9.219, 7.242, 5.727], [4.06, 9.236, 6.053], [2.875, 1.327, 7.098], [4.514, 5.174, 16.222], [3.12, 4.274, 8.318], [8.546, 5.795, 5.402], [5.045, 8.683, 14.326], [7.872, 7.957, 11.114], [1.636, 7.568, 6.12], [7.551, 10.37, 9.881], [5.764, 4.244, 8.293], [7.603, 3.081, 9.969], [3.453, 2.276, 11.122], [8.265, 1.59, 6.229], [4.508, 8.153, 9.003], [0.684, 6.987, 10.618], [3.366, 3.043, 12.51], [5.962, 9.717, 11.713], [0.289, 7.352, 5.194], [3.415, 0.221, 6.054], [5.957, 9.957, 14.591], [3.857, 8.973, 10.267], [9.588, 9.929, 8.058], [5.864, 4.708, 13.776], [4.604, 2.866, 10.176], [10.292, 1.165, 10.285], [7.849, 1.303, 7.808], [10.303, 8.498, 8.107], [2.657, 5.803, 8.368], [1.607, 6.087, 9.621], [7.112, 9.356, 7.426], [8.732, 4.411, 6.22], [4.313, 8.902, 7.604], [8.168, 8.371, 5.192], [0.944, 1.695, 9.329], [2.071, 2.339, 10.326], [10.459, 8.065, 9.658], [4.19, 2.051, 7.744], [7.878, 3.098, 5.728], [2.623, 1.565, 19.401], [6.947, 3.745, 16.587], [1.024, 5.555, 19.918], [8.217, 0.753, 16.144], [0.989, 3.99, 23.64], [4.405, 5.662, 19.981], [4.491, 3.99, 23.64], [0.99, 9.239, 23.641], [9.742, 1.58, 21.631], [4.45, 0.744, 19.903], [1.402, 7.886, 11.836], [7.99, 9.238, 23.64], [6.344, 1.519, 19.474], [4.574, 4.63, 18.219], [6.391, 7.288, 19.446], [4.492, 9.238, 23.64], [2.855, 7.121, 19.564], [6.241, 9.556, 21.821], [6.239, 1.582, 21.631], [9.742, 9.555, 21.82], [2.548, 0.311, 17.88], [6.204, 0.458, 17.832], [1.137, 4.447, 18.221], [2.74, 8.088, 23.211], [4.487, 6.798, 23.578], [3.038, 3.269, 18.436], [9.742, 2.839, 23.213], [8.477, 10.298, 12.191], [4.491, 5.423, 22.11], [7.993, 3.989, 23.641], [7.993, 6.797, 23.581], [4.492, 1.548, 23.588], [9.782, 6.876, 19.409], [2.74, 4.307, 21.822], [4.517, 8.258, 19.583], [10.45, 7.743, 17.547], [9.742, 4.303, 21.818], [6.241, 2.838, 23.214], [9.742, 8.087, 23.212], [7.942, 0.324, 20.017], [0.991, 6.797, 23.585], [4.492, 0.176, 22.115], [2.735, 6.834, 21.627], [2.637, 8.22, 17.761], [0.992, 1.548, 23.586], [8.362, 8.624, 15.918], [7.969, 2.528, 15.404], [1.041, 9.371, 18.307], [2.743, 1.586, 21.633], [8.272, 2.614, 18.983], [9.706, 1.344, 19.517], [2.741, 2.84, 23.215], [0.675, 2.666, 19.007], [8.001, 5.72, 19.997], [7.875, 9.651, 17.536], [6.242, 4.306, 21.823], [6.242, 6.831, 21.629], [7.738, 4.404, 18.267], [9.649, 5.222, 18.074], [3.132, 5.346, 14.162], [5.874, 3.399, 19.081], [7.992, 0.173, 22.113], [0.99, 5.425, 22.111], [9.626, 3.492, 15.792], [1.005, 8.141, 19.863], [7.991, 1.547, 23.583], [0.992, 0.176, 22.114], [9.799, -0.07, 18.091], [7.993, 5.422, 22.111], [9.744, 6.831, 21.629], [6.241, 8.088, 23.211], [2.742, 9.559, 21.824], [2.695, 1.657, 13.854], [8.264, 8.199, 19.225], [1.181, 4.989, 16.192], [6.282, 8.421, 17.758], [2.77, 5.764, 18.027], [8.663, 1.982, 11.384], [1.204, 2.92, 14.39], [2.873, 6.688, 15.998], [8.011, 10.137, 14.266], [1.399, 7.77, 14.845], [4.363, 4.365, 14.671], [4.158, 8.411, 15.658], [4.067, 2.742, 15.099], [6.269, 5.841, 18.103], [5.86, 6.378, 11.668], [0.994, 8.678, 13.382], [8.07, 5.97, 13.178], [4.469, 9.493, 17.665], [7.784, 1.796, 13.643], [9.879, 7.235, 15.52], [1.486, 10.258, 13.564], [1.036, 0.309, 19.999]]}, "run_times": ["melt and quench of 2 cells with the learned potential PET-MAD, 64 runs (166 atoms): 2,154 to 5,784 s each on 4 vCPUs (AMD EPYC, Intel Xeon).", "r²SCAN relaxation, 128 runs (166 atoms): 105 to 1,331 s each on 16 vCPUs (AMD EPYC, Intel Xeon).", "HSE06 single point, 4 runs (166 atoms): 448 to 877 s each on 16 vCPUs (AMD EPYC, Intel Xeon)."]}